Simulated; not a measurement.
{"formula": "NiPdAuIn", "space_group": "F-43m", "property": "optical response and colour of a metal", "method": {"name": "r²SCAN", "program": "dft", "known_error": "In our tests on 21 metals, its reflectance near 633 nm missed the measured one by 4 percentage points in the median, but by 19 to 28 in copper, TiN and AuAl₂, and in an earlier test by 38 in VN."}, "notes": ["The spectrum is that of independent particles, without local fields or spin–orbit coupling. The free electrons' damping isn't calculated, but taken as 0.1 eV. The transitions between bands are smeared by 0.1 eV, and their lifetimes, which would smooth peaks and dips, are left out.", "A reflectance is a flat surface's at normal incidence, and the colour is that of its mirror reflection in daylight. They and ε are means over polarisations. The film is free-standing and has that mean ε, and the sunlight is AM1.5G. The sphere is far smaller than the wavelength, and a value for a range is a mean over photon energy.", "r²SCAN puts the filled d bands of Au too high, so any transitions from them begin too low, in a true metal by some tenths of an eV.", "The lowest plasmon is taken as the first energy at which ε₁ rises through zero with an ε₂ under 2, or under 5 if that zero is sharp."], "structure": {"cell": {"a": 6.3}, "sites": [["Ni", "4a", 0, 0, 0], ["Pd", "4b", 0.5, 0.5, 0.5], ["Au", "4c", 0.25, 0.25, 0.25], ["In", "4d", 0.75, 0.75, 0.75]], "relaxed_in": "r²SCAN", "starting_structure": "a calculated one from the Open Quantum Materials Database"}, "values": {"unscreened_plasma_energy_of_free_electrons_eV": 6.6, "lowest_plasmon_eV": null, "interband_onset_eV": null, "reflectance_percent": {"450 nm": 53, "550 nm": 58, "633 nm": 60, "650 nm": 60}, "permittivity_at_633_nm": {"ε1": -6.7, "ε2": 18}, "interband_ε2": {"0.5 eV": 33, "0.75 eV": 11, "1 eV": 16, "1.25 eV": 15, "1.5 eV": 13, "2 eV": 16, "3 eV": 7.8, "5 eV": 7.1}, "plasmonic_quality_−ε1/ε2_at_633_nm": 0.38, "colour_CIELAB": {"L*": 81, "a*": -1, "b*": 5, "C*": 5}, "sunlight_absorbed_by_an_opaque_piece_percent": 35, "daylight_through_a_10_nm_film_percent": 29, "absorption_of_a_small_sphere_in_water_um2_per_um3": {"400 to 700 nm": 23, "700 to 1350 nm": 6.6}, "mean_interband_ε2_from_800_to_2500_nm": 15}, "ground_state": {"method": "r²SCAN", "program": "dft", "energy_above_hull_meV_per_atom": 90, "magnetic_order": "none"}, "notes_on_the_results": {"notes": ["The mean ε₁ first rises through zero at 4.05 eV, but with an ε₂ of 5.3 that is too damped to count as a plasmon. The mean ε has no plasmon up to 24 eV.", "Up to 8 eV, the mean ε₂ of the transitions between bands has local peaks of 17 at 1.1 eV, 19 at 1.8 eV and 7.8 at 5.2 eV. It is already over 1 at 0.3 eV, the lowest energy that is looked at, so no onset is given.", "Between 0.5 and 5 eV, a small sphere of it in water absorbs with its most prominent peak at 3.94 eV, where its cross-section for each volume is 60 μm² per μm³ and ε is −0.80 + 5.7i. The sphere's plasmon needs ε₁ near −3.5 and a small ε₂."]}, "run_times": {"this_property": ["r²SCAN single point with independent-particle optics (4 atoms, 1,024 k-points, 66 bands, k·p interpolation between the k-points): 30 s on 4 vCPUs (Intel Xeon)."]}}